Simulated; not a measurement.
{"material": "amorphous Al₃₃Ge₂₈Si₂₆La₁₃ oxide", "family": "silicate glasses and oxynitrides", "design": {"base": "Al", "second": "La", "second_percent": 13, "third": "Si", "third_percent": 26, "fourth": "Ge", "fourth_percent": 28, "nitrogen": 0}, "nominal_atomic_percent": {"Al": 11.91, "Ge": 10.11, "La": 4.69, "O": 63.9, "Si": 9.39}, "method": "The learned potential PET-MAD-S 1.6 cooled 6 melts of about 99 atoms (starting temperature 3800 to 4200 K) at 84 to 92 K/ps, with its pressure corrected to DFT's, to 45% of their starting temperature, and then to 300 K in a few ps. r²SCAN+rVV10 then relaxed each glass's atoms and volume at 0 K. Springs kept the hot anions from pairing. So fast a quench leaves more disorder than a real glass has, and the composition may really crystallise or unmix. VASP then calculated the cells in r²SCAN+rVV10 at one k-point, without spin. A cell counts as relaxed if no force is over 0.15 eV/Å. A learned potential proposes how the ions follow a strain or a field, and directions in which it slides are pinned. That can leave one cell's modulus a fifth too high. The moduli are Voigt's averages, an upper bound. Neighbours are counted within 1.32 times the cation's usual distance to its three nearest anions, and their means are over the cations. The mean bond length averages each kind of bond's median. The formation energy is from the elements' crystals and molecules, whose runs had their own cutoff and k-meshes, with no correction. ε∞ and the Born charges are plain r²SCAN's. The spectrum is VASP's r²SCAN+U, with a U of 3 eV on La's 4f shell, in Dudarev's form. It is of independent electrons on a 2×2×2 mesh, with the empty bands raised by HSE06's shift from r²SCAN+U's levels. Tauc's line is fitted where α is 30,000 to 200,000 per cm, and no gap is given where it ends well below the cells' lowest transitions. The index is at 633 nm, from ε∞ in a finite field, with that spectrum's dispersion.", "check_against_measurements": {"summary": "Against measurements on dense films and bulk glasses of oxides and oxynitrides, this method's mean error, and its root-mean-square error in a change, were: density 1% low and 5% (45 cases); Young's modulus 18% low and 21% (29 cases); index 1% high and 3% (34 cases); dielectric constant κ 3% low and 37% (76 cases); Tauc gap 13% low and 23% (31 cases, and 1 with no value). Over amorphous materials of all sorts, they were 1% high and 2% for 50 bond lengths, and 1% high and 13% for 53 coordination numbers. No formation energy or thermal conductivity was compared. Those cases had no U on La, so the Tauc gap and the index with it haven't been compared with measurements.", "properties": {"density": {"bar": "met", "least_change_taken_as_resolved": "12%"}, "Young's modulus": {"bar": "missed, with an error in a change of 21% (23% among films), against a bar of 11% and 64% for predicting no change", "least_change_taken_as_resolved": "26%"}, "refractive index": {"bar": "missed, with an error in a change of 4.1% among films, against a bar of 3.5% and 19% for predicting no change", "least_change_taken_as_resolved": "7%"}, "dielectric constant κ": {"bar": "missed, with an error in a change of 37% (45% among films), against a bar of 15% and 90% for predicting no change", "least_change_taken_as_resolved": "45%"}, "Tauc gap": {"bar": "missed, with an error in a change of 23%, against a bar of 9% and 39% for predicting no change", "least_change_taken_as_resolved": "26%"}, "mean bond length": {"bar": "missed, with an error in a change of 2.7% among films, against a bar of 2% and 22% for predicting no change", "least_change_taken_as_resolved": "4%"}, "mean coordination number": {"bar": "missed, with an error in a change of 13% (15% among films), against a bar of 10% and 69% for predicting no change", "least_change_taken_as_resolved": "17%"}}}, "density_g_per_cm3": {"mean": 3.734, "standard_error": 0.041, "cells": 6}, "youngs_modulus_gpa": {"mean": 84.95, "standard_error": 2.899, "cells": 6}, "refractive_index": {"mean": 1.692, "standard_error": 0.009, "cells": 4}, "static_dielectric_constant": {"mean": 8.8, "standard_error": 0.313, "cells": 4}, "tauc_gap_ev": {"mean": 5.406, "standard_error": 0.056, "cells": 4}, "mean_coordination": {"mean": 4.668, "standard_error": 0.04, "cells": 6}, "mean_bond_length_angstrom": {"mean": 1.904, "standard_error": 0.012, "cells": 6}, "formation_energy_ev_per_atom": {"mean": -2.768, "standard_error": 0.013, "cells": 6}, "reuss_lower_bound_on_youngs_modulus_gpa": 76.924, "neighbours": {"Al": {"O": {"number": 4.371, "median_distance_angstrom": 1.785}}, "Ge": {"O": {"number": 4.25, "median_distance_angstrom": 1.768}}, "La": {"O": {"number": 7.429, "median_distance_angstrom": 2.546}}, "O": {"Al": {"number": 0.807, "median_distance_angstrom": 1.785}, "Ge": {"number": 0.673, "median_distance_angstrom": 1.768}, "La": {"number": 0.549, "median_distance_angstrom": 2.546}, "Si": {"number": 0.607, "median_distance_angstrom": 1.632}}, "Si": {"O": {"number": 4.107, "median_distance_angstrom": 1.632}}}, "spectrum": {"note": "Near and below the gap it includes the defect states that so fast a quench leaves.", "photon_energy_ev": [4.4, 4.9, 5.4, 5.9, 6.4, 6.9, 7.4, 7.9, 8.4], "epsilon_2": [0.0, 0.002, 0.023, 0.113, 0.275, 0.522, 0.885, 1.251, 1.681]}, "notes_on_the_results": {"remarks": ["HSE06's highest filled and lowest empty levels at Γ, which may be a defect's, lie 5.18, 4.94, 5.02, 4.92 eV apart in the cells. It puts the six levels on each side of the gap 1.28 eV further apart, on average, than r²SCAN+U does.", "Tauc's line is fitted to the cells' mean r²SCAN+U spectrum of independent electrons, raised by that much, where α is 30,000 to 200,000 cm⁻¹. α first reaches 10,000 cm⁻¹ at 5.70 eV and 100,000 cm⁻¹ at 7.00 eV.", "The cells' own indices are 1.664, 1.701, 1.702, 1.700, and those cells' mean density is 3.746 g/cm³."]}, "run_times": ["melt and quench on the learned potential PET-MAD-S 1.6 (with VASP's single points, to correct its pressure), 6 runs (97 to 102 atoms): 11,774 to 17,745 s each on 4 vCPUs (AMD EPYC).", "r²SCAN+rVV10 relaxation in VASP, 6 runs (97 to 102 atoms): 409 to 2,652 s each on 16 vCPUs (AMD EPYC, Intel Xeon).", "r²SCAN response to a field in VASP, 4 runs (97 to 102 atoms): 1,169 to 3,343 s each on 16 vCPUs (AMD EPYC, Intel Xeon).", "r²SCAN+rVV10 force constants in VASP, 4 runs (97 to 102 atoms): 1,196 to 1,585 s each on 16 vCPUs (AMD EPYC, Intel Xeon).", "r²SCAN+rVV10 elastic constants in VASP, 6 runs (97 to 102 atoms): 1,831 to 3,037 s each on 16 vCPUs (AMD EPYC, Intel Xeon).", "HSE06 levels in VASP, 4 runs (97 to 102 atoms): 241 to 346 s each on 16 vCPUs (AMD EPYC, Intel Xeon).", "r²SCAN+U levels in VASP, 4 runs (97 to 102 atoms): 149 to 268 s each on 4 vCPUs (AMD EPYC, Intel Xeon).", "r²SCAN+U optical spectrum in VASP, 4 runs (97 to 102 atoms): 508 to 804 s each on 16 vCPUs (AMD EPYC, Intel Xeon)."]}